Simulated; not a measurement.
{"material": "Pd3P", "space_group": "Pnma (62)", "method": "Plane-wave PAW DFT in our DFT code, on a perfect, fully ordered crystal, which may really be disordered, or stable only at another pressure or temperature. The main method, r²SCAN, relaxed it at 0 K within its space group, and searched its primitive cell for a lower electronic or magnetic state. Its Fermi surface is in r²SCAN, PBEsol, LAK (the meta-GGA of Lebeda, Aschebrock and Kümmel), HSE06 and r²SCAN with spin–orbit coupling, all from that structure and any moments, with no further search. Spin–orbit coupling is left out unless it's named. The interpolated bands were cut into sheets at a row of energies, for a thermal mean at 295 K, and Chambers's formula was summed over the electrons' semiclassical orbits on them, without magnetic breakdown. Except in any section on phonons, the scattering isn't calculated. Every state is assumed to have either the same mean free path λ or the same relaxation time, whose size then cancels from the weak-field Hall coefficient. In PBEsol, LAK and r²SCAN with spin–orbit coupling the sheets are the program's coarser ones, since the run with the usual ones failed. The Hall tensors for assumed scattering in PBEsol, LAK and r²SCAN with spin–orbit coupling, at 295 K, and any bands' parts of them, come instead from further runs, in which our own code summed the weak-field limit of Chambers's formula over the sheets' triangles, with no orbits. Those sheets were cut at the usual accuracy, though in PBEsol, LAK and r²SCAN with spin–orbit coupling without the program's optional refinement.", "definitions": "The Hall tensor R is that of E = (R B) × J, and is negative for electrons. Its mean is a third of its trace. The Hall density is 1/|eR|, from that mean, and counts the carriers only for a single round pocket. ρλ is the resistivity times an equal path, and its mean is that of the mean conductivity. The Hall mobility is the size of the mean R over the mean resistivity, so in an anisotropic metal it mixes directions. It's left out where the anisotropy is extreme, or puts it above the mobility for every choice of axes. The ballistic conductance is per area of the named plane. x lies along a, y in the plane of a and b, and z at right angles to both.", "tests": "Our tests, as shares of a Hall tensor's largest component (or of 0.5e-10 m³/C, if that is more), for assumed scattering: in the main method, finer meshes and sheets moved about 4,000 metals' tensors at 0 K by a median 0.3%, about one in 100 by over 10%, and the worst by 56%. Our own sum over the triangles stands in for the orbits where the usual sheets failed, where ρλ differs over tenfold between directions, or where the tensors at 0 and 295 K lie very far apart. In PBEsol, VASP with BoltzTraP2 repeated 131 cells of up to 8 atoms within a median 2.5% for equal paths and 5% for equal times, though a tenth were over about 20% off, and the worst 73%. The finer settings moved the mean transverse magnetoresistance at 100 T nm by a median 0.3% of itself and up to 20%, where it's over 0.001%. HSE06's k-mesh is twice as coarse as the others', and neither it nor the phonons' meshes were tested.", "lab_check": "Our Hall coefficients missed their lab check, which was fixed beforehand for equal paths. In 15 nonmagnetic compounds at room temperature, two of them silicides and none an aluminide, the main method's differed from the measured ones by a median 59%, with one sign wrong, and 5 of 14 elements' signs were wrong too. For equal times the compounds' differed by 57%, with no sign wrong. With the phonons' own scattering they differed by 39%, with no sign wrong, in the 14 that gave a value. Most of the measurements are of films or were read off figures, and three doubtful ones were left out. Other studies of three of our worst misses, which we looked for only afterwards, differ from those used by up to tenfold and lie nearer to ours, so these figures may overstate our errors up to twofold.", "series": ["The P–Pd system: Hall coefficients", "Crystals in Pnma with 4+8 Pd and 4 X in the primitive cell: Hall coefficients"], "doubts": ["Some of these results are doubtful; see the notes after them."], "with_the_phonons'_scattering": "Its phonons weren't calculated, so its stability is unchecked too.", "Hall_coefficient_at_295_K_for_assumed_scattering_1e-10_m3_C": {"r²SCAN": {"equal_mean_free_paths": {"field along a": 0.707, "field along b": -1.73, "field along c": -0.969, "mean": -0.664}, "equal_relaxation_times": {"field along a": 0.361, "field along b": -1.08, "field along c": -2.47, "mean": -1.06}}, "PBEsol": {"equal_mean_free_paths": {"field along a": 0.666, "field along b": -1.96, "field along c": 0.017, "mean": -0.426}, "equal_relaxation_times": {"field along a": 0.628, "field along b": -1.14, "field along c": -1.65, "mean": -0.721}}, "LAK": {"equal_mean_free_paths": {"field along a": 0.856, "field along b": -1.69, "field along c": -1.74, "mean": -0.858}, "equal_relaxation_times": {"field along a": 0.495, "field along b": -1.02, "field along c": -2.9, "mean": -1.14}}, "HSE06": {"equal_mean_free_paths": {"field along a": 1.09, "field along b": -1.75, "field along c": -1.1, "mean": -0.588}, "equal_relaxation_times": {"field along a": 0.702, "field along b": -1.15, "field along c": -2.38, "mean": -0.943}}, "r²SCAN with spin–orbit coupling": {"equal_mean_free_paths": {"field along a": 0.923, "field along b": -1.5, "field along c": 0.127, "mean": -0.149}, "equal_relaxation_times": {"field along a": 0.709, "field along b": -0.606, "field along c": -1.65, "mean": -0.517}}}, "its_mean_for_equal_paths": {"sign": "All 5 methods with a value have it negative, though they share that assumption.", "range_across_methods_1e-10_m3_C": 0.709, "as_percent_of_their_mean_size": 130.0}, "from_that_mean": {"r²SCAN": {"sign": "as of electrons", "Hall_density_1e22_per_cm3": 9.39, "Hall_density_per_atom": 1.38, "Hall_mobility_for_each_nm_of_path_cm2_V_s": 0.38}, "PBEsol": {"sign": "as of electrons", "Hall_density_1e22_per_cm3": 14.7, "Hall_density_per_atom": 2.15, "Hall_mobility_for_each_nm_of_path_cm2_V_s": 0.25}, "LAK": {"sign": "as of electrons", "Hall_density_1e22_per_cm3": 7.28, "Hall_density_per_atom": 1.07, "Hall_mobility_for_each_nm_of_path_cm2_V_s": 0.481}, "HSE06": {"sign": "as of electrons", "Hall_density_1e22_per_cm3": 10.6, "Hall_density_per_atom": 1.55, "Hall_mobility_for_each_nm_of_path_cm2_V_s": 0.335}}, "by_band_in_r²SCAN_for_equal_paths": {"about": "The bands near the Fermi level, upwards in energy, but for those with next to no part. Two that a screw axis sticks together on a face of the zone count as one.", "bands": [{"percent_of_the_conductivity": 46.7, "part_of_the_mean_Hall_coefficient_1e-10_m3_C": 3.56}, {"percent_of_the_conductivity": 53.3, "part_of_the_mean_Hall_coefficient_1e-10_m3_C": -4.22}]}, "magnetoresistance": {"about": "The rise of the resistivity in a field, in % and to no finer than 0.001, for equal paths. It depends only on the field times the path. A mean is over fields and currents along x, y and z. These values have no lab check.", "transverse_mean": {"r²SCAN": {"100 T nm": 2.1, "1000 T nm": 47.0}, "PBEsol": {"100 T nm": 2.1, "1000 T nm": 48.0}, "LAK": {"100 T nm": 2.0, "1000 T nm": 46.0}, "HSE06": {"100 T nm": 1.9, "1000 T nm": 47.0}, "r²SCAN with spin–orbit coupling": {"100 T nm": 2.7, "1000 T nm": 57.0}}, "longitudinal_mean": {"r²SCAN": {"100 T nm": 1.1, "1000 T nm": 20.0}, "PBEsol": {"100 T nm": 1.1, "1000 T nm": 21.0}, "LAK": {"100 T nm": 1.0, "1000 T nm": 19.0}, "HSE06": {"100 T nm": 0.96, "1000 T nm": 19.0}, "r²SCAN with spin–orbit coupling": {"100 T nm": 0.81, "1000 T nm": 15.0}}, "in_r²SCAN_at_100_T_nm": {"field along x": {"current along x": 1.2, "current along y": 1.6, "current along z": 1.1}, "field along y": {"current along x": 3.0, "current along y": 1.0, "current along z": 1.4}, "field along z": {"current along x": 2.9, "current along y": 2.4, "current along z": 0.99}}}, "Fermi_surface": {"r²SCAN": {"rho_lambda_1e-16_ohm_m2": {"along a": 16.3, "along b": 19.5, "along c": 16.9, "mean": 17.5}, "mean_speed_1e5_m_s": 5.19, "ballistic_conductance_1e15_S_m2": {"(001)": 0.446, "(100)": 0.441, "(010)": 0.389, "(110)": 0.442, "(101)": 0.434, "(011)": 0.427, "(111)": 0.432}}, "PBEsol": {"rho_lambda_1e-16_ohm_m2": {"along a": 16.1, "along b": 18.9, "along c": 16.4, "mean": 17.0}, "mean_speed_1e5_m_s": 4.8, "ballistic_conductance_1e15_S_m2": {"(001)": 0.46, "(100)": 0.449, "(010)": 0.401, "(110)": 0.452, "(101)": 0.445, "(011)": 0.44, "(111)": 0.443}}, "LAK": {"rho_lambda_1e-16_ohm_m2": {"along a": 16.5, "along b": 20.2, "along c": 17.2, "mean": 17.8}, "mean_speed_1e5_m_s": 5.26, "ballistic_conductance_1e15_S_m2": {"(001)": 0.439, "(100)": 0.435, "(010)": 0.376, "(110)": 0.433, "(101)": 0.427, "(011)": 0.418, "(111)": 0.424}}, "HSE06": {"rho_lambda_1e-16_ohm_m2": {"along a": 16.0, "along b": 19.6, "along c": 17.3, "mean": 17.5}, "mean_speed_1e5_m_s": 6.39, "ballistic_conductance_1e15_S_m2": {"(001)": 0.44, "(100)": 0.445, "(010)": 0.383, "(110)": 0.443, "(101)": 0.431, "(011)": 0.421, "(111)": 0.43}}, "r²SCAN with spin–orbit coupling": {"rho_lambda_1e-16_ohm_m2": {"along a": 17.2, "along b": 20.2, "along c": 17.3, "mean": 18.1}, "mean_speed_1e5_m_s": 5.0, "ballistic_conductance_1e15_S_m2": {"(001)": 0.431, "(100)": 0.415, "(010)": 0.371, "(110)": 0.423, "(101)": 0.421, "(011)": 0.413, "(111)": 0.419}}}, "at_0_K": {"Hall_coefficient_1e-10_m3_C": {"r²SCAN": {"equal_mean_free_paths": {"field along a": 1.43, "field along b": -1.4, "field along c": -0.1, "mean": -0.023}, "equal_relaxation_times": {"field along a": 0.529, "field along b": -1.11, "field along c": -2.35, "mean": -0.976}}}, "largest_change_of_a_component_with_finer_meshes_and_sheets_in_r²SCAN": {"equal_mean_free_paths": {"1e-10_m3_C": 0.005, "percent_of_the_largest_component": 0.4}, "equal_relaxation_times": {"1e-10_m3_C": 0.002, "percent_of_the_largest_component": 0.1}}}, "copper_calculated_likewise": {"Hall_coefficient_at_295_K_1e-10_m3_C": {"with_the_phonons'_scattering": {"r²SCAN": -0.399, "PBEsol": -0.389, "RPBE": -0.477}, "equal_mean_free_paths": {"r²SCAN": -0.357, "PBEsol": -0.358, "LAK": -0.35, "HSE06": -0.375}, "equal_relaxation_times": {"r²SCAN": -0.452, "PBEsol": -0.453, "LAK": -0.444, "HSE06": -0.472}}, "transverse_magnetoresistance_at_100_T_nm_percent": {"r²SCAN": 0.027, "PBEsol": 0.027, "LAK": 0.027, "HSE06": 0.028}}, "structure_in_r²SCAN": {"conventional_cell": {"lengths_A": [6.0188, 7.4632, 5.2193], "angles_deg": [90.0, 90.0, 90.0]}, "primitive_vectors_A": [[6.0188, 0.0, 0.0], [0.0, 7.4632, 0.0], [0.0, 0.0, 5.2193]], "fractional_sites": [["Pd", 0.0274, 0.25, 0.1304], ["Pd", 0.4726, 0.75, 0.6304], ["Pd", 0.9726, 0.75, 0.8696], ["Pd", 0.5274, 0.25, 0.3696], ["Pd", 0.173, 0.0633, 0.6644], ["Pd", 0.327, 0.9367, 0.1644], ["Pd", 0.827, 0.5633, 0.3356], ["Pd", 0.673, 0.4367, 0.8356], ["Pd", 0.827, 0.9367, 0.3356], ["Pd", 0.673, 0.0633, 0.8356], ["Pd", 0.173, 0.4367, 0.6644], ["Pd", 0.327, 0.5633, 0.1644], ["P", 0.3813, 0.25, 0.9591], ["P", 0.1187, 0.75, 0.4591], ["P", 0.6187, 0.75, 0.0409], ["P", 0.8813, 0.25, 0.5409]]}, "notes_on_the_results": {"doubts": ["In HSE06 the program warned of a possible lower state, with a gap or unpaired spins, though true metals can get that warning too. None was searched for.", "In r²SCAN its bands' parts of the mean Hall coefficient for equal paths nearly cancel, so unequal scattering could change even its sign."]}, "run_times": ["r²SCAN relaxation of the crystal, with a search for lower electronic states, in our DFT code (16 atoms): 169 s on 32 vCPUs (AMD EPYC).", "r²SCAN Fermi sheets at 295 K, with their orbits in a magnetic field, in our DFT code (16 atoms): 367 s on 16 vCPUs (Intel Xeon).", "r²SCAN Fermi sheets at 0 K, with their orbits in a magnetic field, in our DFT code, 2 runs (16 atoms): 83 to 114 s each on 16 vCPUs (AMD EPYC, Intel Xeon).", "PBEsol Fermi sheets at 295 K, with their orbits in a magnetic field, in our DFT code, in which at least one calculation stopped for want of memory: 135 s on 16 vCPUs (AMD EPYC).", "PBEsol Fermi sheets at 295 K, with their orbits in a magnetic field, in our DFT code (16 atoms): 76 s on 16 vCPUs (Intel Xeon).", "LAK Fermi sheets at 295 K, with their orbits in a magnetic field, in our DFT code, in which at least one calculation stopped for want of memory: 286 s on 16 vCPUs (AMD EPYC 9755).", "LAK Fermi sheets at 295 K, with their orbits in a magnetic field, in our DFT code (16 atoms): 54 s on 16 vCPUs (AMD EPYC).", "HSE06 Fermi sheets at 295 K, with their orbits in a magnetic field, in our DFT code (16 atoms): 945 s on 16 vCPUs (Intel Xeon).", "r²SCAN with spin–orbit coupling Fermi sheets at 295 K, with their orbits in a magnetic field, in our DFT code, in which at least one calculation stopped for want of memory: 1,161 s on 16 vCPUs (Intel Xeon).", "r²SCAN with spin–orbit coupling Fermi sheets at 295 K, with their orbits in a magnetic field, in our DFT code (16 atoms): 203 s on 16 vCPUs (Intel Xeon).", "PBEsol Fermi sheets at 295 K, for the sum over their triangles, in our DFT code (16 atoms): 38 s on 16 vCPUs (AMD EPYC).", "LAK Fermi sheets at 295 K, for the sum over their triangles, in our DFT code (16 atoms): 76 s on 16 vCPUs (AMD EPYC).", "r²SCAN with spin–orbit coupling Fermi sheets at 295 K, for the sum over their triangles, in our DFT code (16 atoms): 151 s on 16 vCPUs (AMD EPYC)."]}